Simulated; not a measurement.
{"formula": "LaNiO3", "space_group": "R-3c", "property": "a calculation that gave no result", "of": {"calculation": "magnetocrystalline anisotropy", "settings": {"functional": "r2SCAN", "self-consistent": false}}, "method": {"name": "magnetocrystalline anisotropy, for the crystal as relaxed in r²SCAN+U (U = 2.4 eV on Ni)", "program": "dft"}, "notes": ["The remaining notes are on the crystal's structure and ground state.", "r²SCAN+U can choose the wrong magnetic order, or give one to a crystal that really has none."], "caution": "The crystal's structure or ground state is in some doubt; see the notes after the results.", "structure": {"cell": {"a": 5.482, "c": 13.121}, "sites": [["La", "6a", 0, 0, 0.25], ["Ni", "6b", 0, 0, 0], ["O", "18e", 0.4462, 0, 0.25]], "relaxed_in": "r²SCAN+U (U = 2.4 eV on Ni)", "starting_structure": "a calculated one from the Materials Project"}, "ground_state": {"method": "r²SCAN+U", "program": "dft", "energy_above_hull_meV_per_atom": 0, "magnetic_order": "ferromagnetic"}, "notes_on_the_results": {"notes": ["The anisotropy is not settled, since the spins' response to spin–orbit coupling could not be solved.", "The remaining notes are on the crystal's structure and ground state.", "The crystal's relaxation began in space group P-1 with 10 atoms in the primitive cell, and ended within 0.03 Å of the higher symmetry of space group R-3c.", "The crystal comes out as a metal with its U, which suits insulators: a U favours moments, and an order of charges or orbitals that would open a gap can be missed."]}, "run_times": {"this_calculation": ["r²SCAN single point with force-theorem magnetic anisotropy, stopped by an error (10 atoms, 7×7×7 k-mesh, spin-polarised): 60 s on 16 vCPUs (AMD EPYC)."]}}